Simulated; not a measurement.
{"formula": "PtF4", "space_group": "Fdd2", "property": "point defect", "of": {"defect": "O on F's site", "site": ["F", "16b", 0.1199, 0.0878, 0.2601]}, "method": {"name": "r²SCAN supercell at one k-point, searched from several starting structures in PBEsol, corrected for its size, and set against HSE06's band edges", "program": "VASP 6.6.1, with our DFT code for the band edges and the permittivity, our DFT code for the search for higher spins, and pydefect 0.10.1 for the correction", "known_error": "Twenty-four acceptors' levels were 0.26 eV from measured ones on average, and mostly too deep; formation energies were 0.5 eV off for Schottky and Frenkel pairs, nearly all in halides, and a like calculation of neutral oxygen vacancies was 0.8 eV off."}, "notes": ["Charges from +1 to −1 were calculated, in a supercell of 60 atoms whose images lie 9.6 Å apart. There, at one mean-value k-point, away from Γ, VASP relaxed nine defect structures with PBEsol, and then, with r²SCAN, the best at each charge that the defect held. A relaxation stops, often at its first step in the second functional, once it is predicted to gain under 4 meV more in the first or 8 meV in the second, and that gain is counted. One that runs out of steps may have up to 50 meV left. The size correction (after Kumagai and Oba) uses a static permittivity of 3.4 to 5.0 by axis. Of two sites it is on the one that is lowest at a charge of −1, by 1.42 eV in PBEsol. Its other charges were started only there, and on another site its levels may differ.", "F₂ and O₂ are taken as no richer than at 1000 K and 1 bar, and all else is at 0 K.", "Only the nearest neighbours are listed, so longer bonds may be left out. In such a compound of Pt, HSE06's gap may be too wide as well as too narrow, and the levels' depths err with it. The edges' error also passes into the formation energies of charged states, and of those with a shallow or localised carrier.", "The remaining notes are on the crystal's structure and ground state.", "In our tests on compounds of Rh, Ir, Pd, Pt or Au with oxygen or a halogen, the gap in r²SCAN was typically 30 to 50% narrower than HSE06's, which may itself be too wide.", "With spin–orbit coupling a gap in r²SCAN is usually too narrow, so it needn't be nearer the real one than the gap without."], "caution": "Some of these results are doubtful; see the notes after them.", "structure": {"cell": {"a": 9.289, "b": 9.564, "c": 5.739}, "sites": [["Pt", "8a", 0, 0, 0], ["F", "16b", 0.1181, 0.0858, 0.7768], ["F", "16b", 0.1199, 0.0878, 0.2601]], "relaxed_in": "r²SCAN", "starting_structure": "a measured one from the Crystallography Open Database"}, "values": {"host_band_gap_eV": 3.43, "stable_charges": null, "transition_levels": [{"charges": "+1/0", "above_valence_band_eV": null, "below_conduction_band_eV": null}, {"charges": "0/-1", "above_valence_band_eV": 2.71, "below_conduction_band_eV": 0.72}], "formation_energy_with_fermi_level_at_valence_band_top_eV": {"+1": null, "0": 0.86, "-1": 3.58}, "formation_energy_with_fermi_level_in_mid_gap_eV": 0.86, "growth_for_these_energies": {"favours_the_defect": "most", "chemical_potentials_from_elements_at_0_K_eV": {"O": -1.1, "F": -1.8}, "in_equilibrium_with": ["O₂ gas at 1000 K and 1 bar", "elemental Pt"]}, "unpaired_electrons": {"+1": null, "0": 1, "-1": 0}, "capture_of_a_carrier": {"charge_before": -1, "captures": "hole", "zero_phonon_line_eV": 2.71, "relaxation_energy_eV": 0.21, "mean_phonon_energy_meV": 62, "huang_rhys_factor": null, "classical_barrier_to_nonradiative_capture_eV": null, "emission_peak_if_radiative_eV": 2.51, "emission_width_at_300_K_eV": 0.29}}, "ground_state": {"method": "r²SCAN", "program": "our DFT code", "energy_above_hull_meV_per_atom": 0, "magnetic_order": "none"}, "notes_on_the_results": {"notes": ["Aligned by the mean electrostatic potential, HSE06's valence-band top lies 1.12 eV below r²SCAN's, and its conduction-band bottom 0.56 eV above r²SCAN's, whose gap is 1.75 eV with the supercell's settings. These values leave out spin–orbit coupling, which narrows the ground state's gap by 0.13 eV. Unless it is said below, a deep level stays put while those edges move, so its depth changes by that edge's shift.", "At a charge of −1, it has 2 Pt at 1.92 to 1.96 Å, where F had 2 Pt at 1.97 to 2.04 Å. At a charge of 0, with one unpaired electron and 53% of the atoms' spin on one O, it has 2 Pt at 1.89 to 1.93 Å, where F had 2 Pt at 1.97 to 2.04 Å. At a charge of +1, it has 2 Pt at 1.88 to 1.92 Å, where F had 2 Pt at 1.97 to 2.04 Å.", "Where a closed shell's last filled and first empty orbitals lay close in energy and were at least partly localised, our DFT code relaxed it in r²SCAN both without spin and as a triplet. For the charge of +1, where they lay 0.03 eV apart, the triplet puts a hole into the valence band, and so isn't counted as a state of the defect; its total energy is 0.24 eV lower than the closed shell's. With the true, wider gap the defect might hold such a triplet, so the spin at +1 is unsure in r²SCAN. For the charge of −1, where they lay 0.28 eV apart, the triplet lies 0.15 eV higher than the closed shell. No state with opposed spins and no net moment was sought.", "For the charge of +1 the higher spin is passed over only for how its spread carriers are counted. With the true, wider gap the defect might hold them otherwise than in r²SCAN, and that spin might then be the lower. So the energy at a charge of +1 turns on that, and isn't settled. That leaves the list of stable charges and the level (+1/0) unsettled.", "At a charge of −1 the defect can capture a hole from the valence-band top, which frees 2.71 eV. The atoms then move, by 0.8 amu^½ Å in mass-weighted distance, and give 0.21 eV to phonons, so the emission peaks at 2.51 eV. Of that relaxation, 0.10 eV is the correction for the cell's size, mostly for the ions' polarisation beyond it. The motion and its forces are only those within the cell. By the forces that set off that motion, the phonons' mean energy is 62 meV. That makes the band 0.27 eV wide at half its height in the cold, and 0.29 eV at 300 K. The classical barrier to capture and the Huang–Rhys factor are too sensitive to the small forces that were left on the initial structure to be given. Any error in HSE06's gap passes into these energies. Stiff modes rule the phonons' mean energy, so a Huang–Rhys factor made from it would be a lower bound. In our tests in GaN, this method's emission peaks were 0.15 to 0.9 eV too low.", "This method gives each carrier all of its band edge's move from r²SCAN to HSE06, or none of it, though a carrier may really take a part. Carriers that several atoms near the defect share are given none, which may leave the calculated state too low at a charge of +1 and 0. So the energy at a charge of +1 turns on that, and isn't settled. That leaves the same results unsettled.", "These numbers aren't settled, and are only for information. Counted from the valence-band top, the runs put the level (+1/0) at 0.50 eV.", "With two or more holes, this defect may have a lower structure than the search found, since the atoms around it can then bond or move in more ways than were tried. So the values that this is likeliest to change aren't given, and the others are for the structures that were found."]}, "run_times": {"this_property": ["Our DFT code, r²SCAN single point (10 atoms, 72 k-points): 7 s on 4 vCPUs (AMD EPYC).", "Our DFT code, HSE06 single point with band energies (10 atoms, 105 k-points, bands at 3 k-points): 53 s on 16 vCPUs (AMD EPYC).", "Our DFT code, r²SCAN single point with band energies (10 atoms, 189 k-points, bands at 4 k-points): 26 s on 4 vCPUs (Intel Xeon).", "Our DFT code, r²SCAN DFPT Γ-point phonons, permittivity and Born charges with their ground state (10 atoms, 5×5×5 k-mesh, further k-points of its own for the field's response): 24 s on 16 vCPUs (AMD EPYC).", "pydefect, finite-size charge corrections, 12 runs: 2 to 4 s each on 4 vCPUs, summing to 32 s.", "Our DFT code, r²SCAN relaxation of a supercell's atoms, to compare its spins, 4 runs (60 atoms, 1 k-point): from 93 s (5 steps) to 3.8 min (spin-polarised, 8 steps) on 4 vCPUs (Intel Xeon), summing to 11 min.", "Its runs, timed or not, include those on the perfect crystal, and any on an element, but not those behind its hull of competing phases."]}}